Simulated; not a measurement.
{"formula": "Cu2SnV3(PO4)6", "space_group": "P1", "property": "refractive index and optical absorption", "method": {"name": "r²SCAN+U by independent particles, moved to HSE06's gap, without excitons, local fields, phonons or spin–orbit coupling", "program": "dft", "known_error": "Our tests don't cover a spectrum that fails its checks."}, "notes": ["HSE06 can hold up moments and open a false gap in a compound that is really a metal, as many with one d electron or a mixed valence are.", "Coordinates of k are in the reciprocal axes of the conventional cell.", "The remaining notes are on the crystal's structure and ground state.", "r²SCAN binds monovalent Cu in oxides too weakly against divalent Cu and the metal, by about 0.1 eV for each Cu atom in our test against measurement. So it makes Cu₂O unstable against CuO and Cu, though the real one is stable.", "r²SCAN+U can choose the wrong magnetic order, or give one to a crystal that really has none.", "With a U, an order of the d orbitals can distort a crystal far more than it really does."], "caution": "Some of these results are doubtful; see the notes after them.", "values": {"refractive_index_at_589_nm": null, "onset_of_direct_absorption_at_1_per_μm_eV": null}, "structure": {"cell": {"a": 8.495, "b": 8.547, "c": 8.558, "alpha": 60.25, "beta": 60.85, "gamma": 60.32}, "sites": [["Cu", "1a", 0, 0, 0], ["Cu", "1a", 0.4649, 0.5187, 0.4024], ["Sn", "1a", 0.9018, 0.381, 0.2484], ["V", "1a", 0.0472, 0.6644, 0.5359], ["V", "1a", 0.4003, 0.8773, 0.744], ["V", "1a", 0.558, 0.1617, 0.024], ["P", "1a", 0.2265, 0.2691, 0.8479], ["P", "1a", 0.2351, 0.5584, 0.1439], ["P", "1a", 0.2364, 0.9752, 0.4257], ["P", "1a", 0.7159, 0.4855, 0.6423], ["P", "1a", 0.7204, 0.0622, 0.3549], ["P", "1a", 0.7252, 0.7754, 0.9245], ["O", "1a", 0.043, 0.3169, 0.0095], ["O", "1a", 0.0454, 0.5379, 0.195], ["O", "1a", 0.0472, 0.1345, 0.4059], ["O", "1a", 0.2167, 0.1016, 0.8306], ["O", "1a", 0.225, 0.7567, 0.983], ["O", "1a", 0.2299, 0.4352, 0.6599], ["O", "1a", 0.2397, 0.9474, 0.6167], ["O", "1a", 0.2423, 0.7836, 0.4436], ["O", "1a", 0.2437, 0.5718, 0.313], ["O", "1a", 0.4067, 0.2127, 0.8854], ["O", "1a", 0.4077, 0.0232, 0.2605], ["O", "1a", 0.4084, 0.3979, 0.0839], ["O", "1a", 0.534, 0.6425, 0.7027], ["O", "1a", 0.5421, 0.0213, 0.5073], ["O", "1a", 0.5492, 0.8338, 0.8728], ["O", "1a", 0.6967, 0.4751, 0.4742], ["O", "1a", 0.7007, 0.2594, 0.3395], ["O", "1a", 0.7093, 0.6065, 0.1138], ["O", "1a", 0.7243, 0.2942, 0.8052], ["O", "1a", 0.7256, 0.9362, 0.9556], ["O", "1a", 0.7378, 0.0823, 0.1551], ["O", "1a", 0.8962, 0.526, 0.579], ["O", "1a", 0.9062, 0.9087, 0.3853], ["O", "1a", 0.9086, 0.7182, 0.7685]], "relaxed_in": "r²SCAN+U (U = 1 eV on V)", "starting_structure": "a calculated one from the Materials Project"}, "ground_state": {"method": "r²SCAN+U", "program": "dft", "energy_above_hull_meV_per_atom": 29, "magnetic_order": "ferrimagnetic"}, "notes_on_the_results": {"notes": ["The unshifted direct gap is under 0.15 eV. The dipoles grow as one over that gap, and a shift doesn't shrink them, so the absorption near the edge can be far too high. So none of the figures in these notes is given as a value.", "Optical spectrum by independent particles, in the DFT code with r²SCAN+U, without excitons, local fields, phonons or spin–orbit coupling. Every transition is moved up by 0.31 eV, which makes the least direct gap 0.37 eV, as in HSE06. That is also its band gap, to within 0.02 eV.", "The transition across r²SCAN+U's least direct gap, at a point near k = (0.07, 0.09, 0.28), is forbidden or nearly so: its Kane energy 2|p|²/m is under 0.01 eV. No transition at that point up to 3.0 eV higher has a mean Kane energy of 1 eV.", "Averaged over polarisations, absorption reaches 1 per μm (10⁴ cm⁻¹) at 0.37 eV, which is 0.01 eV above the band gap of 0.36 eV, and 10 per μm at 0.53 eV. At 589 nm (2.10 eV) it is 3.6 per μm.", "Up to 7 eV, the mean ε₂, smoothed by 0.1 eV, has peaks of 11 at 0.5 eV, 0.66 at 1.5 eV and 1.6 at 3.9 eV.", "With the ions held, the mean permittivity is 9.26 in the static limit, for a long-wave index of 3.04 and a birefringence of 1.390. At 589 nm the mean refractive index is 1.85 (1.73 nearly perpendicular to the bc plane, 1.89 at 52° from b and 1.94 at 22° from c), with a birefringence of 0.210. That photon's energy lies above the direct gap, so the index there is the real part of a complex one, and can change fast with the wavelength. The mean index rises by 0.2389 from 656 to 486 nm, for an Abbe number of 3.5, which doesn't count, since the crystal absorbs at or near those wavelengths.", "Sunlight (AM1.5G) offers 67.4 mA/cm² above the band gap of 0.36 eV, of which a film 500 nm thick on a mirror, with no reflection at its front, absorbs 61.8. With only the radiative loss of a perfect absorber with that gap, the film's efficiency would be 7.1%.", "The shift exceeds the gap that it corrects, so the strength of the absorption near the edge is uncertain. In a magnet one shift for all transitions is crude, and those within an ion's own shell, which colour many such crystals, are missing.", "The remaining notes are on the crystal's structure and ground state.", "The crystal's relaxation moved far from the starting structure.", "The crystal's relaxation began in space group R3 with 36 atoms in the primitive cell, and didn't keep that symmetry.", "The ground state's band edges weren't searched for again with spin–orbit coupling, so its gap with that may be too wide.", "The crystal has moments on Cu, which has no U, and in our tests on such compounds so narrow a gap in r²SCAN+U was typically a seventh of HSE06's."]}, "run_times": {"this_property": ["HSE06 single point with band energies, 3 runs (36 atoms, 3×3×3 k-mesh, spin-polarised): from 2.8 min to 3.1 min (both of those: bands at 9 k-points) on 32 vCPUs (AMD EPYC), summing to 8.8 min.", "PBEsol+U single point, 2 runs (36 atoms, 8 k-points, spin-polarised): 31 to 45 s each on 4 vCPUs (AMD EPYC).", "PBEsol+U search for the lowest filling of the orbitals (36 atoms, 8 k-points, spin-polarised, light settings): 16 min on 4 vCPUs (AMD EPYC).", "r²SCAN+U single point with independent-particle optics (36 atoms, 6×6×6 k-mesh, 249 bands, k·p interpolation between the k-points, spin-polarised): 12 min on 16 vCPUs (AMD EPYC).", "r²SCAN+U single point with independent-particle optics (36 atoms, 6×6×6 k-mesh, 1 k-point for the optics, 56 empty bands, spin-polarised): 16 min on 16 vCPUs (AMD EPYC).", "Together these used 13 vCPU-hours."]}}